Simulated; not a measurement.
{"formula": "HgCl", "space_group": "I4/mmm", "property": "the band gap in LAK, TASK, mTASK or HLE17, semilocal stand-ins for a hybrid", "method": {"name": "a meta-GGA made for gaps, starting from the crystal as relaxed in r²SCAN+rVV10", "program": "VASP 6.6.1", "settings": {"functional": "HLE17"}, "run_in": "HLE17", "in_general": "Each meta-GGA is self-consistent on the ground state's structure and magnetic order, without spin–orbit coupling. In our tests against measured gaps, mean errors for s–p semiconductors and wide-gap insulators were: TASK +0.1 and −0.5 eV, mTASK +0.4 and +0.5, LAK −0.2 and −2.4, HLE17 −0.3 and −1.7, and r²SCAN −0.6 and −2.5. All were low for oxides with empty d shells, and TASK averaged −0.7 in oxides and fluorides. VASP gives the levels, and our own scripts find the band edges. Any check in GPAW calls Libxc through a wrapper of our own for LAK and HLE17, and makes some of its PAW files afresh.", "caveats": ["HLE17's authors scaled its exchange and correlation empirically, partly to match semiconductors' measured band gaps, and this crystal may have been among those used."]}, "structure": {"cell": {"a": 4.411, "c": 11.014}, "sites": [["Hg", "4e", 0, 0, 0.1161], ["Cl", "4e", 0, 0, 0.3389]], "relaxed_in": "r²SCAN+rVV10", "starting_structure": "a measured one from the Crystallography Open Database"}, "values": {"band_gap_in_HLE17_in_eV": 2.68, "excess_of_the_least_direct_gap_over_the_band_gap_in_HLE17_in_eV": 0.48}, "notes_on_the_results": {"notes": ["Band gap in HLE17, by VASP, on the structure that r²SCAN+rVV10 gave: 2.68 eV, indirect, from the zone-boundary point k = (0.5, 0, 0.5) to a point near k = (0, 0, 0.67). The least direct gap is 3.17 eV, at the zone-boundary point k = (0, 0, 1). Here k is in the reciprocal axes of the conventional cell.", "Band gap in r²SCAN+rVV10 itself, by our DFT code in the ground state: 2.67 eV, indirect, from the zone-boundary point k = (0.5, 0, 0.5) to a point near k = (0.02, 0.02, 0.64)."]}, "run_times": {"this_calculation": ["VASP, HLE17 ground state and band-edge search (4 atoms, 75 k-points): 79 s on 16 vCPUs (AMD EPYC)."]}}